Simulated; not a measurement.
{"formula": "SrPtSn2", "space_group": "P2_1/m", "property": "relaxed structure and formation energy", "method": {"name": "r²SCAN", "program": "our DFT code", "known_error": "On alloys and other crystals with few anions or none in our tests, it missed measured formation enthalpies by 0.05 eV per atom and volumes by 1.5% on average. Its competing phases and elements may have used any of our builds. Put on one zero, their energies agreed within 0.13 meV per atom in nine of ten, but about one magnetic run in fifty ended in another state."}, "notes": ["A learned potential took the relaxation's first steps, and DFT finished it. No distortion of lower symmetry was looked for, except any that an order of spins or orbitals brings, so the crystal may be unstable against one.", "The values with spin–orbit coupling rest on a further run, with no atom moved. All the others leave it out. In our tests on six compounds, our DFT code and VASP differed by 0.01 eV per atom on average in the coupling's effect on the formation energy.", "The hull is built from a list of measured and predicted phases of these elements, in the same method. Most of those were relaxed by a learned potential and then loosely by DFT, which in a few left the potential's cell as it was.", "In our tests the cohesive energies of 22 transition metals missed by 0.4 eV per atom on average, and a compound carries its elements' errors in proportion.", "The states at the Fermi level are averaged over about 0.1 eV.", "A label such as Sn1 counts that element's sites, in the structure's order.", "The formation energy is relative to fcc Sr (ferromagnetic in r²SCAN, unlike the real metal; the moments lower that metal by about 8 meV per Sr atom), fcc Pt and grey Sn.", "Our list of phases has no other structure of this formula, so none was compared.", "r²SCAN puts grey tin, the reference for Sn, about 0.1 eV per atom too far below white tin, the metal (against the real difference in Mehl et al., arXiv:2010.07168). So a metal's formation energy can be about 0.1 eV too high for each Sn atom, as our fit to measured intermetallics also finds, with a wide scatter. That changes its energy above the hull only where elemental Sn is a competing phase."], "structure": {"cell": {"a": 4.688, "b": 4.62, "c": 9.971, "beta": 103.41}, "sites": [["Sr", "2e", 0.1127, 0.25, 0.221], ["Pt", "2e", 0.3207, 0.25, 0.6422], ["Sn", "2e", 0.4518, 0.25, 0.9135], ["Sn", "2e", 0.7505, 0.25, 0.4999]], "relaxed_in": "r²SCAN", "before_relaxation": {"source": "a calculated one from the Open Quantum Materials Database", "space_group": "P2_1/m", "cell": {"a": 4.693, "b": 4.639, "c": 10.048, "beta": 102.64}, "sites": [["Sr", "2e", 0.1215, 0.25, 0.2222], ["Pt", "2e", 0.3188, 0.25, 0.6447], ["Sn", "2e", 0.4322, 0.25, 0.9145], ["Sn", "2e", 0.7507, 0.25, 0.5002]]}}, "values": {"formation_energy_eV_per_atom": -0.808, "energy_above_hull_meV_per_atom": 0, "cohesive_energy_eV_per_atom": 4.31, "band_gap_eV": 0.0, "states_at_fermi_level_per_eV_per_atom": 0.4, "unenhanced_sommerfeld_coefficient_mJ_per_K2_per_mol_of_atoms": 0.93, "density_g_per_cm3": 8.22, "volume_Å3_per_atom": 26.26, "magnetic_order": "none", "formation_energy_with_spin_orbit_eV_per_atom": -0.795, "band_gap_with_spin_orbit_eV": 0.0, "states_at_fermi_level_with_spin_orbit_per_eV_per_atom": 0.39, "dimensions_of_bonding": 3, "is_polar": false, "nearest_neighbours_Å": {"Pt–Sn": 2.63, "Sr–Sn": 3.53}, "neighbours": {"Sr": "10 Sn at 3.53 to 3.82 Å and 4 Pt at 3.55 Å", "Pt": "5 Sn (1 at 2.63, 2 at 2.69 and 2 at 2.72 Å) and 4 Sr at 3.55 Å", "Sn1": "1 Pt at 2.63 Å, 2 Sn at 2.86 Å and 6 Sr at 3.53 to 3.82 Å", "Sn2": "4 Pt (2 at 2.69 and 2 at 2.72 Å), 4 Sn at 3.29 Å and 4 Sr (2 at 3.56 and 2 at 3.58 Å) [distorted cuboctahedron]"}, "lowest_mixture_of_other_formulas": [{"formula": "Sr6Pt11Sn12", "space_group": "Ibam", "share_of_atoms": 0.659, "formation_energy_eV_per_atom": -0.857, "structure_is_from": "the Materials Project"}, {"formula": "SrSn2", "space_group": "P6_3mc", "share_of_atoms": 0.341, "formation_energy_eV_per_atom": -0.604, "structure_is_by_analogy": true}], "energy_above_that_mixture_meV_per_atom": -37}, "notes_on_the_results": {"notes": ["The crystal's structure is within 0.1 Å of space group Cmcm.", "No lower state came from starting with parallel or opposed spins."]}, "run_times": {"relaxation_and_ground_state": ["The learned potential PET-MAD, first guess at the structure, which DFT may not use (8 atoms): 12 s on 4 vCPUs (AMD EPYC).", "Our DFT code, r²SCAN single point, 7 runs (8 atoms): from 11 s (48 k-points, spin-polarised) to 27 s (168 k-points, spin-polarised, light settings) on 4 vCPUs (AMD EPYC), summing to 1.9 min.", "Our DFT code, r²SCAN single point, 4 runs (16 atoms, 84 k-points, spin-polarised, light settings): 12 to 15 s each on 16 vCPUs (AMD EPYC), summing to 55 s.", "Our DFT code, r²SCAN relaxation, 3 runs (8 atoms): from 14 s (180 k-points, 6 steps) to 34 s (420 k-points, 7 steps) on 16 vCPUs (AMD EPYC), summing to 62 s.", "Our DFT code, r²SCAN single point with band energies (8 atoms, 224 k-points, bands at 304 k-points): 17 s on 16 vCPUs (AMD EPYC).", "Our DFT code, r²SCAN single point with density of states (8 atoms, 96 k-points, 768-point k-mesh for the density of states): 15 s on 16 vCPUs (AMD EPYC).", "Our DFT code, r²SCAN+SOC single point with density of states (8 atoms, 96 k-points, 768-point k-mesh for the density of states): 32 s on 16 vCPUs (AMD EPYC).", "Together these used 57 vCPU-minutes."]}}